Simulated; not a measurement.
{"formula": "La2RuCu", "space_group": "Amm2", "property": "Mössbauer parameters", "of": {"nucleus": "99Ru"}, "method": {"name": "r²SCAN", "program": "dft", "known_error": "In our tests its isomer shifts missed 11 measured ones by 0.06 mm/s on average, of a range of 1.9."}, "notes": ["The parameters are for atoms at rest. Velocities are for the γ ray of 89.4 keV. The coupling is eQVzz, for the excited level's tabulated quadrupole moment Q of +231 mb (Stone, IAEA, INDC(NDS)-0833, 2021).", "The isomer shift is against Ru metal, from the density at the nucleus by a straight line that is fitted to the measured shifts of 11 sites. Four of those are complex ions, which we calculated in salts of our own choice. We haven't compared this nucleus's calculated couplings with measured ones."], "caution": "The crystal's structure or ground state is in some doubt; see the notes after the results.", "values": {"sites": {"Ru": {"isomer_shift_mm_per_s": 0.04, "quadrupole_coupling_mm_per_s": -0.35, "Vzz_1e21_V_per_m2": -4.49, "asymmetry": 0.33, "Vzz_axis": "along a"}}}, "structure": {"cell": {"a": 4.378, "b": 4.052, "c": 10.732}, "sites": [["La", "2a", 0, 0, 0], ["La", "2b", 0.5, 0, 0.2773], ["Ru", "2a", 0, 0, 0.721], ["Cu", "2b", 0.5, 0, 0.5723]], "relaxed_in": "r²SCAN", "starting_structure": "a calculated one from the Alexandria database"}, "ground_state": {"method": "r²SCAN", "program": "dft", "energy_above_hull_meV_per_atom": 64, "magnetic_order": "none"}, "notes_on_the_results": {"notes": ["By Löwdin's projections, Ru's d orbitals hold 7.62 electrons, and dxy + dx²−y² − (dxz + dyz)/2 − dz² is +0.01, with z along the axis of Vzz. These counts move charge from anions to cations, so they compare only between sites with like neighbours, and to about 0.03 electron. A positive imbalance makes Vzz more positive, but uneven p orbitals, which aren't counted, often outweigh it.", "The remaining notes are on the crystal's structure and ground state.", "Started from a learned potential's guess instead, DFT relaxes the crystal into another form, with space group Amm2 and 23.97 Å³ per atom, which is 5 meV per atom lower.", "Another structure of this formula, one from OQMD in space group P2_1/m, lies 44 meV per atom below the crystal."]}, "run_times": {"this_property": ["r²SCAN single point with electric field gradients, 2 runs (4 atoms): 12 s (4,200 k-points) and 77 s (10,880 k-points) on 16 vCPUs.", "r²SCAN single point (4 atoms, 2,304 k-points): 47 s on 4 vCPUs (AMD EPYC).", "Together these used 27 vCPU-minutes."]}}